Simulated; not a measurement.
{"formula": "BaVSi2O7", "space_group": "I4/m", "property": "Bader charges", "method": {"name": "r²SCAN+U (U = 1 eV on V), with Bader's analysis of the density", "program": "our DFT code", "known_error": "In our tests on over 100 crystals, our DFT code's and VASP's mean charges of an element differed by 0.01 e in the median, and by about 0.3 e at most, in perchlorates, where our DFT code's match a calculation with all the electrons."}, "notes": ["Sites are numbered by element in the order of the structure's list, and are given only where an element's atoms differ by 0.05 e or more.", "A Bader charge is not an oxidation state: in a salt it's usually smaller, and in an alloy it also counts how the atoms share the space.", "Our own script averages the atoms' charges, and gives any maximum of the density on a bond between two like atoms of a non-metal or metalloid to those atoms.", "The remaining notes are on the crystal's structure and ground state.", "A real form can lie above another if it is made at high pressure or temperature. DFT can also misrank two forms, as r²SCAN puts rutile above anatase, and hcp Co above bcc.", "r²SCAN+U can choose the wrong magnetic order, or give one to a crystal that really has none.", "A U can give moments to a compound with one d electron that really has none, as it does the metal SrVO₃, and VO₂, whose ions really pair."], "structure": {"cell": {"a": 7.063, "c": 11.456}, "sites": [["Ba", "4d", 0, 0.5, 0.25], ["V", "4e", 0, 0, 0.1602], ["Si", "8h", 0.2586, 0.2917, 0], ["O", "4e", 0, 0, 0.3002], ["O", "8h", 0.2288, 0.5202, 0], ["O", "16i", 0.1624, 0.2139, 0.1183]], "relaxed_in": "r²SCAN+U (U = 1 eV on V)", "starting_structure": "a calculated one from the Materials Project"}, "values": {"mean_charges_e": {"Ba": 1.7, "V": 2.12, "Si": 3.34, "O": -1.5}, "charges_of_unlike_sites_e": {"O1": -0.92, "O2": -1.7, "O3": -1.55}, "mean_basin_volumes_Å3": {"Ba": 24.7, "V": 7.8, "Si": 2.7, "O": 15.0}}, "ground_state": {"method": "r²SCAN+U", "program": "our DFT code", "energy_above_hull_meV_per_atom": 10, "magnetic_order": "antiferromagnetic"}, "notes_on_the_results": {"notes": ["The remaining notes are on the crystal's structure and ground state.", "The crystal lies 10 meV per atom above another structure of this formula, one from the Materials Project in space group Cmcm."]}, "run_times": {"this_property": ["Our DFT code, r²SCAN+U single point with Bader charges (22 atoms, 128 k-points, spin-polarised): 19 s on 16 vCPUs (AMD EPYC)."]}}